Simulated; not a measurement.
{"formula": "ScPSe2S2", "space_group": "P-1", "property": "refractive index and optical absorption", "method": {"name": "r²SCAN+rVV10 by independent particles, moved to HSE06's gap, without excitons, local fields, phonons or spin–orbit coupling", "program": "dft", "known_error": "In our tests on 54 crystals with direct gaps over 1.2 eV, it missed the refractive index measured below the gap by 3% on average, while Abbe numbers were about a quarter too high, and absorption near the edge was often only half the measured."}, "notes": ["Local fields would lower the index and the absorption most for light polarised perpendicular to its layers. In our tests on four layered semiconductors, that index less the one within the layers was 0.2 to 0.6 too high, so a large birefringence may be half the real one, and a small one many times too small or of the wrong sign.", "The onsets share the error of HSE06's gap. In our tests on 150 semiconductors to which it gave 1 to 4 eV, HSE06 missed the measured gap by 0.3 eV on average, and was up to about 1 eV too narrow in ionic ones.", "The remaining notes are on the crystal's structure and ground state.", "The gap in r²SCAN+rVV10 is typically 20 to 30% too narrow, by our tests."], "caution": "The crystal's structure or ground state is in some doubt; see the notes after the results.", "values": {"refractive_index_at_long_wavelengths": 2.52, "electronic_permittivity": 6.37, "refractive_index_at_589_nm": 2.74, "refractive_index_at_589_nm_by_polarisation": {"nearly perpendicular to the ab plane": 2.51, "at 16° from b": 2.82, "at 4° from a": 2.88}, "birefringence_at_long_wavelengths": 0.282, "birefringence_at_589_nm": 0.374, "abbe_number": null, "onset_of_direct_absorption_at_1_per_μm_eV": 2.36, "onset_above_band_gap_eV": 0.11, "onset_of_direct_absorption_at_10_per_μm_eV": 3.08, "direct_absorption_at_589_nm_per_μm": 0, "efficiency_of_an_ideal_solar_cell_0.5_μm_thick_by_direct_absorption_percent": 14.1}, "structure": {"cell": {"a": 6.4, "b": 6.719, "c": 6.862, "alpha": 83.04, "beta": 89.08, "gamma": 79.59}, "sites": [["Sc", "2i", 0.2113, 0.187, 0.0672], ["P", "2i", 0.317, 0.7793, 0.81], ["Se", "2i", 0.0702, 0.0563, 0.736], ["Se", "2i", 0.1186, 0.5475, 0.7796], ["S", "2i", 0.4111, 0.7853, 0.0946], ["S", "2i", 0.422, 0.2499, 0.3587]], "relaxed_in": "r²SCAN+rVV10", "starting_structure": "a calculated one from the Open Quantum Materials Database"}, "ground_state": {"method": "r²SCAN+rVV10", "program": "dft", "energy_above_hull_meV_per_atom": 10, "magnetic_order": "none"}, "notes_on_the_results": {"notes": ["Every transition is moved up by 0.61 eV, which makes the least direct gap 2.25 eV, as in HSE06. That is also its band gap.", "The transition across r²SCAN+rVV10's least direct gap, at Γ, is forbidden or nearly so: its Kane energy 2|p|²/m is under 0.01 eV. The first transition at that point whose mean Kane energy is 1 eV or more lies 0.88 eV higher.", "Some polarisation reaches 1 per μm at 2.33 eV, and at 2.69 eV all of them do, a spread of 0.36 eV. The first polarisation lies at 49° from b and the last at 14° from c, 85° apart.", "Up to 9 eV, the mean ε₂, smoothed, has peaks of 8.3 at 4.6 eV and 8.4 at 5.4 eV.", "The mean index rises by 0.2287 from 656 to 486 nm, for an Abbe number of 7.6, which doesn't count, since the crystal absorbs at or near those wavelengths.", "Sunlight (AM1.5G) offers 9.8 mA/cm² above the band gap of 2.25 eV, of which a film 500 nm thick on a mirror, with no reflection at its front, absorbs 7.9. With only the radiative loss of a perfect absorber with that gap, a film's efficiency would be 14.1%.", "The remaining notes are on the crystal's structure and ground state.", "Another structure of this formula, one from OQMD in space group P-1 too but with its atoms arranged differently, lies 6 meV per atom below the crystal."]}, "run_times": {"this_property": ["HSE06 single point with band energies (12 atoms, 36 k-points, bands at 7 k-points): 25 s on 16 vCPUs (AMD EPYC).", "r²SCAN+rVV10 single point with independent-particle optics, 2 runs (12 atoms, 60 k-points): 17 s (1 k-point for the optics, 31 empty bands) and 2.5 min (64 empty bands) on 16 vCPUs (AMD EPYC).", "Together these used 51 vCPU-minutes."]}}